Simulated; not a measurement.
{"formula": "C8H9I3O2Te", "space_group": "P-1", "property": "refractive index and optical absorption", "method": {"name": "r²SCAN+rVV10 by independent particles, moved to HSE06's gap, without excitons, local fields, phonons or spin–orbit coupling", "program": "dft", "known_error": "In our tests on three crystals of molecules or rare-gas atoms the refractive index was 6 to 9% too high, partly because their relaxed cells are denser than the measured ones."}, "notes": ["The onsets rest on HSE06's gap, which is too narrow in such crystals, and leave out excitons, which lower a real edge and so take back much of that error, or reverse it. In our two tests, that gap lay 0.3 and 0.4 eV above the measured edge of absorption."], "caution": "Some of these results are doubtful; see the notes after them.", "structure": {"cell": {"a": 8.926, "b": 9.082, "c": 10.117, "alpha": 75.44, "beta": 78.84, "gamma": 61.56}, "sites": [["C", "2i", 0.0597, 0.1004, 0.1204], ["C", "2i", 0.0321, 0.31, 0.9185], ["C", "2i", 0.0772, 0.0636, 0.654], ["C", "2i", 0.097, 0.8928, 0.3335], ["C", "2i", 0.1133, 0.859, 0.8682], ["C", "2i", 0.1442, 0.6912, 0.5416], ["C", "2i", 0.1639, 0.9774, 0.2214], ["C", "2i", 0.1785, 0.9409, 0.7549], ["H", "2i", -0.0267, 0.2664, 0.8615], ["H", "2i", -0.067, 0.4119, 0.9699], ["H", "2i", 0.0439, 0.7844, 0.6], ["H", "2i", 0.0946, 0.6148, 0.5138], ["H", "2i", 0.1326, 0.1248, 0.5673], ["H", "2i", 0.1167, 0.3556, 0.8488], ["H", "2i", 0.1959, 0.7666, 0.946], ["H", "2i", 0.2531, 0.6091, 0.6019], ["H", "2i", 0.3138, 0.9072, 0.7449], ["O", "2i", 0.138, 0.172, 1.016], ["O", "2i", 0.2083, 0.7735, 0.422], ["Te", "2i", 0.4209, 0.9295, 0.1931], ["I", "2i", 0.2828, 0.2957, 0.2771], ["I", "2i", 0.4412, 0.2074, 0.5501], ["I", "2i", 0.5242, 0.6111, 0.1235]], "relaxed_in": "r²SCAN+rVV10", "starting_structure": "a measured one from the Crystallography Open Database"}, "values": {"refractive_index_at_long_wavelengths": 2.28, "electronic_permittivity": 5.19, "refractive_index_at_589_nm": 2.73, "refractive_index_at_589_nm_by_polarisation": {"at 28° from a": 2.01, "perpendicular to the ac plane": 2.64, "at 16° from c": 3.38}, "birefringence_at_long_wavelengths": 0.699, "birefringence_at_589_nm": 1.37, "abbe_number": null, "onset_of_direct_absorption_at_1_per_μm_eV": 2.37, "onset_above_band_gap_eV": 0.16, "onset_of_direct_absorption_at_10_per_μm_eV": 2.41, "direct_absorption_at_589_nm_per_μm": 0, "efficiency_of_an_ideal_solar_cell_0.5_μm_thick_by_direct_absorption_percent": 13.9}, "ground_state": {"method": "r²SCAN+rVV10", "program": "dft", "energy_above_hull_meV_per_atom": 213, "magnetic_order": "none"}, "notes_on_the_results": {"notes": ["Every transition is moved up by 0.47 eV, which makes the least direct gap 2.37 eV, as in HSE06. The band gap in HSE06 is 2.20 eV, and without phonons nothing is absorbed between the two.", "The transition across r²SCAN+rVV10's least direct gap, at Γ, is weak: its Kane energy 2|p|²/m is 0.35 eV, as a mean over polarisations. The first transition at that point whose mean Kane energy is 1 eV or more lies 0.15 eV higher. But absorption is strong just above that gap, so the transition across the least direct gap doesn't describe the edge.", "Some polarisation reaches 1 per μm at 2.37 eV, and at 2.50 eV all of them do, a spread of 0.13 eV. The first polarisation lies at 25° from c and the last at 23° from a, 89° apart.", "Up to 9 eV, the mean ε₂, smoothed by 0.1 eV, has peaks of 7.5 at 2.9 eV, 2.8 at 5.0 eV and 3.2 at 5.6 eV.", "The mean index rises by 0.4422 from 656 to 486 nm, for an Abbe number of 3.9, which doesn't count, since the crystal absorbs at or near those wavelengths.", "Sunlight (AM1.5G) offers 10.5 mA/cm² above the band gap of 2.20 eV, of which a film 500 nm thick on a mirror, with no reflection at its front, absorbs 8.0 by direct transitions. With only the radiative loss of a perfect absorber with that gap, a film's efficiency would be 13.9%.", "Local fields, which are strong in a molecule or a molecular ion, would lower the index most along its bonds, and can halve the birefringence, though they hardly changed a carbonate's. If p, d or f levels of Te and I form a band edge, spin–orbit coupling mixes them, which can brighten a weak or forbidden transition, though not one that parity forbids, and can shrink the spread between polarisations.", "Spin–orbit coupling, which is left out, narrows the least direct gap by 0.10 eV, and may move the onsets by as much.", "The remaining notes are on the crystal's structure and ground state.", "The crystal's relaxation moved far from the starting structure.", "In our tests on crystals of molecules, so narrow a gap in r²SCAN+rVV10 was typically 25 to 40% narrower than HSE06's, which may itself be too narrow."]}, "run_times": {"this_property": ["HSE06 single point with band energies (46 atoms, 18 k-points, bands at 8 k-points): 31 s on 32 vCPUs (AMD EPYC).", "r²SCAN+rVV10 single point with independent-particle optics (46 atoms, 36 k-points, 265 bands, k·p interpolation between the k-points): 40 s on 16 vCPUs (AMD EPYC).", "r²SCAN+rVV10 single point with independent-particle optics (46 atoms, 36 k-points, 1 k-point for the optics, 67 empty bands): 28 s on 16 vCPUs (AMD EPYC).", "Together these used 35 vCPU-minutes."]}}